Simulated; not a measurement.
{"material": "amorphous Si₈₉B₁₁ oxide", "family": "silicate glasses and oxynitrides", "design": {"base": "Si", "second": "B", "second_percent": 11, "third": null, "third_percent": 0, "fourth": null, "fourth_percent": 0, "nitrogen": 0}, "nominal_atomic_percent": {"B": 3.74, "O": 66.04, "Si": 30.22}, "method": "One cell of this glass, which learned potentials quenched from the melt and DFT then relaxed. One cell's values scatter about the glass's. Springs kept the hot anions from pairing. So fast a quench leaves more disorder than a real glass has, and the composition may really crystallise or unmix. VASP then calculated the cells in r²SCAN+rVV10 at one k-point, without spin. A cell counts as relaxed if no force is over 0.15 eV/Å. A learned potential proposes how the ions follow a strain or a field, and directions in which it slides are pinned. That can leave one cell's modulus a fifth too high. The moduli are Voigt's averages, an upper bound. Neighbours are counted within 1.32 times the cation's usual distance to its three nearest anions, and their means are over the cations. The mean bond length averages each kind of bond's median. The formation energy is from the elements' crystals and molecules, whose runs had their own cutoff and k-meshes, with no correction. The electrons' responses are plain r²SCAN's. The spectrum is of independent electrons on a finer mesh, with the empty bands raised by HSE06's shift. Tauc's line is fitted where α is 30,000 to 200,000 per cm, and no gap is given where it ends well below the cells' lowest transitions. The index is at 633 nm, from ε∞ in a finite field, with that spectrum's dispersion.", "check_against_measurements": {"summary": "Against measurements on dense films and bulk glasses of oxides and oxynitrides, this method's mean error, and its root-mean-square error in a change, were: density 1% low and 5% (45 cases); Young's modulus 18% low and 21% (29 cases); index 1% high and 3% (34 cases); dielectric constant κ 3% low and 37% (76 cases); Tauc gap 13% low and 23% (31 cases, and 1 with no value). Over amorphous materials of all sorts, they were 1% high and 2% for 50 bond lengths, and 1% high and 13% for 53 coordination numbers. No formation energy or thermal conductivity was compared.", "properties": {"density": {"bar": "met", "least_change_taken_as_resolved": "12%"}, "Young's modulus": {"bar": "missed, with an error in a change of 21% (23% among films), against a bar of 11% and 64% for predicting no change", "least_change_taken_as_resolved": "26%"}, "refractive index": {"bar": "missed, with an error in a change of 4.1% among films, against a bar of 3.5% and 19% for predicting no change", "least_change_taken_as_resolved": "7%"}, "dielectric constant κ": {"bar": "missed, with an error in a change of 37% (45% among films), against a bar of 15% and 90% for predicting no change", "least_change_taken_as_resolved": "57%"}, "Tauc gap": {"bar": "missed, with an error in a change of 23%, against a bar of 9% and 39% for predicting no change", "least_change_taken_as_resolved": "26%"}, "mean bond length": {"bar": "missed, with an error in a change of 2.7% among films, against a bar of 2% and 22% for predicting no change", "least_change_taken_as_resolved": "4%"}, "mean coordination number": {"bar": "missed, with an error in a change of 13% (15% among films), against a bar of 10% and 69% for predicting no change", "least_change_taken_as_resolved": "17%"}}}, "atoms_in_the_cell": {"B": 4, "O": 68, "Si": 31}, "density_g_per_cm3": 2.117, "youngs_modulus_gpa": 51.406, "mean_coordination": 3.886, "mean_bond_length_angstrom": 1.599, "formation_energy_ev_per_atom": -2.904, "bulk_modulus_gpa": 35.56, "shear_modulus_gpa": 20.415, "failures": [], "structure_from_the_learned_potential": {"cubic_cell_side_angstrom": 11.626, "positions_angstrom": {"B": [[6.399, 6.821, 4.404], [8.896, 9.457, 10.265], [7.212, 8.477, 8.636], [4.925, 4.146, 7.706]], "O": [[6.983, 3.57, 11.324], [0.676, 7.444, 9.687], [7.492, 5.746, 1.124], [4.969, 8.696, 10.973], [10.847, 11.552, 5.255], [1.189, 10.427, 2.191], [5.967, 3.556, 7.031], [0.85, 9.903, 9.12], [0.626, 0.877, 0.707], [10.588, 2.036, 8.029], [9.174, 1.2, 10.042], [0.118, 9.475, 6.614], [7.701, 8.97, 9.808], [8.922, 3.631, 9.318], [5.549, 5.725, 11.072], [1.73, 7.934, 1.662], [1.64, 5.495, 8.18], [9.9, 6.127, 5.06], [9.284, 9.521, 5.678], [10.258, 11.172, 7.835], [2.961, 0.794, 2.006], [0.256, 9.256, 11.606], [10.851, 4.226, 6.56], [0.56, 1.103, 3.267], [11.349, 4.085, 4.04], [2.846, 1.602, 11.151], [8.898, 10.512, 11.165], [8.086, 5.819, 10.183], [0.479, 1.035, 9.788], [0.937, 3.297, 11.314], [5.55, 10.765, 7.866], [1.861, 11.294, 4.9], [9.244, 4.997, 2.82], [5.052, 7.082, 4.545], [10.752, 5.441, 9.461], [1.075, 0.181, 7.48], [6.15, 1.035, 6.118], [2.752, 9.955, 0.203], [5.216, 1.947, 0.953], [7.151, 3.386, 2.261], [1.449, 5.387, 1.295], [3.063, 8.862, 4.48], [3.05, 4.766, 10.89], [5.943, 7.97, 8.561], [2.647, 9.786, 6.912], [7.957, 1.85, 7.718], [0.651, 2.104, 5.609], [1.679, 4.504, 5.726], [3.431, 9.12, 9.25], [7.943, 8.488, 7.498], [6.777, 10.085, 5.668], [11.551, 6.498, 3.039], [4.378, 11.313, 10.249], [2.893, 6.799, 6.104], [7.703, 1.195, 0.624], [2.62, 6.432, 3.518], [6.805, 5.721, 3.674], [3.016, 3.336, 1.431], [11.225, 6.753, 7.273], [3.902, 6.613, 9.33], [5.429, 1.585, 8.597], [8.899, 5.648, 7.602], [3.887, 4.61, 6.995], [4.965, 4.224, 9.065], [6.882, 11.617, 10.029], [7.355, 7.636, 4.992], [10.053, 8.865, 9.836], [4.382, 10.952, 5.386]], "Si": [[2.083, 4.21, 0.425], [3.596, 1.884, 0.971], [6.401, 2.043, 7.358], [5.528, 0.09, 9.196], [8.156, 0.323, 10.94], [3.828, 9.858, 10.664], [0.587, 0.681, 4.825], [2.497, 5.386, 6.792], [0.325, 3.671, 5.489], [7.81, 8.885, 5.935], [1.242, 10.162, 7.571], [1.362, 0.407, 2.066], [0.293, 6.265, 8.668], [2.964, 10.212, 5.373], [1.197, 1.695, 11.065], [10.446, 10.418, 6.349], [4.334, 5.277, 10.11], [0.03, 8.875, 10.068], [9.172, 5.188, 9.151], [6.759, 2.51, 0.919], [11.412, 0.686, 8.345], [3.436, 7.283, 4.645], [7.653, 4.946, 2.525], [10.176, 5.714, 6.588], [4.632, 8.026, 9.486], [7.06, 5.205, 11.297], [9.145, 2.173, 8.749], [5.706, 11.111, 6.267], [1.43, 6.547, 2.414], [10.51, 5.439, 3.702], [1.478, 9.367, 1.021]]}}, "structure_relaxed_by_dft": {"cubic_cell_side_angstrom": 11.623, "positions_angstrom": {"B": [[6.38, 6.816, 4.41], [8.898, 9.451, 10.258], [7.208, 8.463, 8.637], [4.931, 4.157, 7.699]], "O": [[6.974, 3.572, 11.319], [0.687, 7.437, 9.697], [7.479, 5.742, 1.127], [4.965, 8.688, 10.974], [10.846, 11.544, 5.254], [1.192, 10.407, 2.202], [5.982, 3.564, 7.033], [0.854, 9.895, 9.12], [0.636, 0.85, 0.7], [10.597, 2.038, 8.014], [9.189, 1.205, 10.032], [0.123, 9.469, 6.613], [7.702, 8.953, 9.809], [8.914, 3.635, 9.296], [5.536, 5.731, 11.069], [1.741, 7.916, 1.636], [1.642, 5.478, 8.189], [9.906, 6.143, 5.061], [9.283, 9.51, 5.674], [10.257, 11.167, 7.83], [2.963, 0.777, 2.008], [0.252, 9.256, 11.606], [10.841, 4.229, 6.559], [0.556, 1.1, 3.258], [11.348, 4.103, 4.037], [2.849, 1.591, 11.147], [8.908, 10.511, 11.153], [8.073, 5.818, 10.179], [0.477, 1.029, 9.785], [0.934, 3.284, 11.321], [5.541, 10.77, 7.866], [1.861, 11.298, 4.9], [9.23, 5.005, 2.83], [5.033, 7.075, 4.56], [10.741, 5.446, 9.462], [1.081, 0.179, 7.479], [6.146, 1.041, 6.117], [2.747, 9.956, 0.196], [5.22, 1.939, 0.95], [7.147, 3.386, 2.261], [1.448, 5.369, 1.309], [3.053, 8.864, 4.471], [3.043, 4.754, 10.892], [5.937, 7.953, 8.563], [2.652, 9.779, 6.907], [7.965, 1.842, 7.708], [0.643, 2.108, 5.6], [1.68, 4.499, 5.736], [3.436, 9.138, 9.242], [7.934, 8.486, 7.494], [6.78, 10.086, 5.673], [11.538, 6.511, 3.024], [4.402, 11.316, 10.267], [2.869, 6.812, 6.112], [7.71, 1.199, 0.617], [2.606, 6.432, 3.524], [6.781, 5.717, 3.672], [3.017, 3.32, 1.434], [11.234, 6.756, 7.278], [3.879, 6.616, 9.332], [5.437, 1.597, 8.599], [8.896, 5.667, 7.598], [3.901, 4.631, 6.982], [4.952, 4.228, 9.061], [6.904, 11.62, 10.008], [7.339, 7.628, 4.997], [10.055, 8.856, 9.823], [4.38, 10.951, 5.384]], "Si": [[2.081, 4.197, 0.433], [3.6, 1.869, 0.974], [6.409, 2.048, 7.355], [5.537, 0.1, 9.196], [8.17, 0.327, 10.931], [3.837, 9.862, 10.667], [0.583, 0.684, 4.819], [2.499, 5.388, 6.796], [0.322, 3.676, 5.487], [7.806, 8.876, 5.93], [1.249, 10.155, 7.572], [1.363, 0.39, 2.067], [0.3, 6.259, 8.675], [2.961, 10.211, 5.367], [1.198, 1.684, 11.06], [10.443, 10.406, 6.344], [4.319, 5.278, 10.107], [0.032, 8.868, 10.067], [9.161, 5.194, 9.145], [6.761, 2.507, 0.917], [11.411, 0.683, 8.341], [3.421, 7.284, 4.651], [7.641, 4.948, 2.53], [10.177, 5.724, 6.589], [4.622, 8.023, 9.483], [7.047, 5.208, 11.294], [9.154, 2.176, 8.738], [5.705, 11.111, 6.264], [1.427, 6.544, 2.41], [10.504, 5.454, 3.699], [1.48, 9.358, 1.019]]}}, "run_times": ["melt and quench on the learned potential PET-MAD-S 1.6 (with VASP's single points, to correct its pressure), 6 runs (98 to 103 atoms): 2,919 to 8,096 s each on 4 vCPUs (AMD EPYC, Intel Xeon).", "r²SCAN+rVV10 relaxation in VASP, 6 runs (98 to 103 atoms): 263 to 669 s each on 16 vCPUs (AMD EPYC, Intel Xeon).", "r²SCAN response to a field in VASP, 4 runs (100 to 103 atoms): 1,562 to 2,490 s each on 16 vCPUs (AMD EPYC).", "r²SCAN response to a field in VASP (again, by damped steps, as the Born charges had missed their sum rule), 4 runs (100 to 103 atoms): 1,241 to 2,941 s each on 16 vCPUs (AMD EPYC, Intel Xeon).", "r²SCAN+rVV10 force constants in VASP, 4 runs (100 to 103 atoms): 507 to 812 s each on 16 vCPUs (AMD EPYC, Intel Xeon).", "r²SCAN+rVV10 elastic constants in VASP, 6 runs (98 to 103 atoms): 708 to 1,563 s each on 16 vCPUs (AMD EPYC).", "HSE06 levels in VASP, 4 runs (100 to 103 atoms): 151 to 176 s each on 16 vCPUs (AMD EPYC, Intel Xeon).", "r²SCAN optical spectrum in VASP, 4 runs (100 to 103 atoms): 346 to 772 s each on 16 vCPUs (AMD EPYC, Intel Xeon)."]}